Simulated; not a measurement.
{"formula": "AuSn", "space_group": "Pnma", "property": "surface energy and work function", "of": {"face": "(1 0 0)", "termination": "Sn, with Au at 0.52 Å beneath it as cut"}, "method": {"name": "r²SCAN on a slab", "program": "dft", "known_error": "In our r²SCAN tests, work functions were 0.2 eV too low on average and up to 0.7 (37 faces of 16 crystals), and five elements' mean surface energies within 21% of measurement; compounds' are untested."}, "notes": ["The surface stress is rough: in our test on one face of a metal, it went from 0.8 to 1.9 N/m with the mesh and the thickness.", "The cut breaks 19.6 Au–Sn (2.87 Å) bonds per nm², for the two new faces together.", "The slab is bare and stoichiometric. A learned potential (PET-OMat) chose its cut and starting positions, from which r²SCAN relaxed it. A reconstruction may have been missed, and no other thickness was tried.", "The values leave out spin–orbit coupling."], "structure": {"cell": {"a": 8.609, "b": 3.639, "c": 5.614}, "sites": [["Au", "4c", 0.0908, 0.25, 0.1654], ["Sn", "4c", 0.1516, 0.25, 0.6585]], "relaxed_in": "r²SCAN", "starting_structure": "a calculated one from the Alexandria database", "slab": {"atoms": 16, "thickness_A": 17.2, "surface_cell": {"a": 3.64, "b": 5.61, "gamma": 90.0}}}, "values": {"surface_energy_J_per_m2": 0.67, "work_function_eV": 4.34, "tensile_surface_stress_averaged_over_directions_N_per_m": 0.7, "outer_atoms_move_out_from_slab_middle_A": {"Sn": -0.07}}, "ground_state": {"method": "r²SCAN", "program": "dft", "energy_above_hull_meV_per_atom": 32, "magnetic_order": "none"}, "notes_on_the_results": {"notes": ["Another cut of this face gives 0.69 J/m².", "The remaining notes are on the crystal's structure and ground state.", "The crystal lies 32 meV per atom above another structure of this formula, a measured one (COD 1510301) in space group P6_3/mmc."]}, "run_times": {"this_property": ["The learned potential PET-OMat, first guess at the structure, which DFT may not use (8 atoms): 8 s on 4 vCPUs (AMD EPYC).", "The learned potential PET-OMat, screening and relaxations of candidate slabs, 3 runs (at most 112 atoms): from 48 s (1 face) to 6.3 min (13 faces) on 16 vCPUs (AMD EPYC), summing to 9.5 min.", "r²SCAN relaxation in a fixed cell, 4 runs (cell with vacuum): from 18 s (16 atoms, 70 k-points, 4 steps) to 73 s (32 atoms, 28 k-points, 6 steps) on 16 vCPUs (AMD EPYC), summing to 2.6 min.", "r²SCAN single point, 7 runs: from 13 s (8 atoms, 1,200 k-points) to 53 s (32 atoms, 50 k-points, cell with vacuum) on 16 vCPUs (AMD EPYC), summing to 3.2 min.", "Together these used 4.1 vCPU-hours.", "These runs were for 4 cuts of its faces together."]}}